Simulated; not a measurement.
{"material": "amorphous Fe₄₆Ni₃₀P₂₄", "nominal_atomic_percent": {"Fe": 46.0, "Ni": 30.0, "P": 24.0}, "how_its_cells_were_made": "The learned potential PET-OMat-S 1.0 cooled 4 melts of about 100 atoms (starting temperature 1500 to 1600 K) at 17 to 18 K/ps, with its pressure corrected to DFT's, to 45% of their starting temperature, and then to 300 K in a few ps. VASP, in r²SCAN at one k-point, with collinear spin from a ferromagnetic start, then relaxed each glass's atoms and volume at 0 K. So fast a quench leaves more disorder than a real glass has, and the composition may really crystallise or unmix.", "cell": "Number 4 of 4. One cell's values scatter about the glass's.", "atoms_in_the_cell": {"Fe": 46, "Ni": 30, "P": 24}, "structure": {"method": "A learned potential's quench, relaxed in r²SCAN by VASP.", "cubic_cell_side_angstrom": 10.502, "positions_angstrom": {"Fe": [[6.89, 5.11, 9.66], [5.3, 5.96, 1.12], [5.53, 1.52, 5.88], [3.29, 8.04, 4.19], [2.36, 4.91, 8.0], [3.3, 9.89, 1.76], [4.19, 0.67, 9.89], [3.99, 1.03, 3.37], [3.14, 0.59, 7.59], [9.67, 0.93, 9.25], [2.68, 1.61, 5.39], [1.8, 4.2, 0.07], [0.75, 10.08, 7.96], [5.32, 1.59, 1.38], [10.33, 8.19, 9.31], [1.08, 6.1, 1.62], [4.25, 8.59, 7.88], [6.48, 6.38, 5.24], [1.34, 0.75, 2.8], [9.2, 3.82, 6.41], [2.55, 4.5, 5.1], [0.2, 3.27, 8.48], [5.41, 8.24, 2.47], [1.3, 8.75, 2.63], [5.64, 3.86, 2.4], [1.55, 6.58, 5.84], [5.42, 2.45, 8.59], [7.33, 7.35, 0.56], [0.06, 6.03, 7.93], [0.42, 0.25, 5.18], [9.61, 0.72, 1.19], [7.23, 0.94, 10.32], [8.58, 9.78, 5.53], [8.75, 9.33, 7.94], [3.23, 4.56, 2.07], [7.76, 2.08, 2.1], [7.11, 4.83, 7.21], [8.5, 7.36, 6.21], [10.49, 5.7, 4.08], [3.33, 7.2, 1.9], [8.13, 1.55, 4.71], [6.54, 9.09, 9.27], [8.03, 2.79, 8.78], [2.76, 2.61, 9.0], [9.2, 3.19, 0.29], [0.49, 2.71, 4.91]], "Ni": [[4.28, 9.99, 5.62], [6.12, 7.06, 7.53], [2.83, 2.06, 1.15], [8.24, 6.94, 8.61], [7.6, 8.09, 3.67], [4.26, 8.43, 10.41], [6.78, 3.75, 4.94], [6.51, 9.15, 6.49], [0.12, 8.32, 4.84], [3.82, 3.11, 6.87], [4.78, 5.0, 8.22], [3.35, 6.02, 10.13], [1.27, 0.0, 0.26], [4.47, 3.73, 0.01], [1.82, 8.14, 0.29], [7.67, 4.84, 1.51], [8.97, 3.75, 3.63], [4.43, 3.26, 4.4], [7.32, 0.66, 7.8], [7.53, 9.62, 1.68], [6.37, 10.22, 4.03], [4.53, 5.8, 3.81], [2.12, 8.98, 6.22], [9.54, 1.35, 6.89], [9.52, 5.98, 0.03], [9.89, 8.45, 1.12], [2.12, 7.54, 8.22], [0.6, 3.12, 2.12], [9.43, 9.88, 3.27], [3.96, 6.74, 6.28]], "P": [[9.64, 7.61, 3.08], [1.21, 1.68, 7.18], [5.35, 6.81, 9.48], [6.66, 3.15, 0.26], [4.94, 4.79, 5.98], [2.56, 9.52, 9.26], [5.3, 0.1, 7.7], [2.44, 2.78, 3.38], [9.78, 4.88, 1.96], [1.18, 6.27, 9.81], [0.78, 2.12, 0.06], [6.63, 6.2, 2.9], [2.49, 10.04, 4.28], [2.21, 6.21, 3.63], [0.78, 4.51, 6.4], [9.79, 1.6, 3.28], [7.45, 2.46, 6.66], [8.61, 9.52, 10.22], [5.43, 8.31, 4.81], [6.09, 1.88, 3.64], [8.94, 4.81, 8.72], [8.42, 5.35, 5.06], [5.55, 9.92, 0.87], [0.09, 8.09, 6.97]]}}, "density": {"method": "The volume that VASP's r²SCAN gave after the learned potential's quench.", "known_error": "Against 31 measured amorphous metals it was 3% high on average, and its root-mean-square error in a change was 9%.", "g_per_cm3": 7.27}}